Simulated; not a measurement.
{"formula": "Li4UO5", "space_group": "I4/m", "property": "point defect", "of": {"defect": "Ta on U's site"}, "method": {"name": "r²SCAN supercell at one k-point, searched from several starting structures in PBEsol, relaxed in VASP, given its energies by single points in our DFT code, corrected for its size, and set against HSE06's band edges", "program": "VASP 6.6.1 for the supercells' structures, with our DFT code for their energies, our DFT code for the band edges and the permittivity, and pydefect 0.10.1 for the correction", "known_error": "Twenty-four acceptors' levels were 0.26 eV from measured ones on average, and mostly too deep, and localised holes were up to 0.8 eV too deep; formation energies were 0.5 eV off for Schottky and Frenkel pairs, nearly all in halides, and a like calculation of neutral oxygen vacancies was 0.8 eV off. All those tests but the oxygen vacancies' had VASP's energies for the supercells, and not our DFT code's. The cells weren't relaxed again in our DFT code, which would usually change the energies only slightly. A capture's relaxation and emission peak are more sensitive to that."}, "notes": ["Charges from +1 to −1 were calculated, in a supercell of 80 atoms whose images lie 9.5 Å apart. There, at one mean-value k-point, away from Γ, VASP relaxed nine defect structures with PBEsol, and then, with r²SCAN, the best at each charge that the defect held. A relaxation stops, often at its first step in the second functional, once it is predicted to gain under 4 meV more in the first or 8 meV in the second, and that gain is counted. One that runs out of steps may have up to 50 meV left. The size correction (after Kumagai and Oba) uses a static permittivity of 13 to 22 by axis.", "Spin–orbit coupling is left out, though it is strong in the 5d shell of Ta, so any level or spin that involves that shell is less sure.", "The remaining notes are on the crystal's structure and ground state.", "Where empty 5f levels set the gap, that in r²SCAN can be far narrower than a hybrid functional's, and we haven't tested it against measurement.", "With spin–orbit coupling a gap in r²SCAN is usually too narrow, so it needn't be nearer the real one than the gap without."], "caution": "Some of these results are doubtful; see the notes after them.", "values": {"host_band_gap_eV": 4.03, "stable_charges": null, "transition_levels": [{"charges": "+1/0", "above_valence_band_eV": null, "below_conduction_band_eV": null}, {"charges": "0/-1", "above_valence_band_eV": null, "below_conduction_band_eV": null}], "formation_energy_with_fermi_level_at_valence_band_top_eV": {"+1": null, "0": 1.39, "-1": 2.53}, "formation_energy_with_fermi_level_in_mid_gap_eV": 0.51, "growth_for_these_energies": {"favours_the_defect": "most", "chemical_potentials_from_elements_at_0_K_eV": {"Ta": -9.57, "U": -11.28}, "in_equilibrium_with": ["O₂ gas at 1000 K and 1 bar", "solid Li₈Ta₂O₉ (structure by analogy)"]}, "unpaired_electrons": {"+1": null, "0": 1, "-1": 0}, "capture_of_a_carrier": {"charge_before": 0, "captures": "electron", "zero_phonon_line_eV": 2.9, "relaxation_energy_eV": 1.23, "mean_phonon_energy_meV": 57, "huang_rhys_factor": 21.7, "classical_barrier_to_nonradiative_capture_eV": 0.56, "emission_peak_if_radiative_eV": 1.66, "emission_width_at_300_K_eV": 0.7}}, "structure": {"cell": {"a": 6.689, "c": 4.44}, "sites": [["Li", "8h", 0.1854, 0.4191, 0], ["U", "2a", 0, 0, 0], ["O", "2b", 0, 0, 0.5], ["O", "8h", 0.0868, 0.7112, 0]], "relaxed_in": "r²SCAN", "starting_structure": "a calculated one from the Materials Project"}, "ground_state": {"method": "r²SCAN", "program": "our DFT code", "energy_above_hull_meV_per_atom": 0, "magnetic_order": "none"}, "notes_on_the_results": {"notes": ["Those differ slightly, which adds to the error of any difference between the runs, and can by itself fail a check.", "Aligned by the mean electrostatic potential, HSE06's valence-band top lies 0.79 eV below r²SCAN's, and its conduction-band bottom 0.89 eV above r²SCAN's, whose gap is 2.36 eV with the supercell's settings. These values leave out spin–orbit coupling, which narrows the ground state's gap by 0.42 eV. Unless it is said below, a deep level stays put while those edges move, so its depth changes by that edge's shift.", "The formation energies and levels are from single points in our DFT code with r²SCAN, at the same k-point, on the structures that VASP relaxed: the perfect cell's and the defect's at charges of +1 and −1, and also as the trapped hole distorts it. The elements' energies are our DFT code's too, as the chemical potentials are. The structures, the spins, the orbitals that decide which states count and the relaxation that follows a capture are VASP's. So are r²SCAN's own gap and band edges above, and the energy by which the perfect crystal traps a carrier, which therefore compares only roughly with the energies here.", "The level (+1/0) isn't settled, since if the localised hole comes out too deep, it comes out too near the valence band. At the level (0/−1) the hole is localised on a pair of O that were 2.80 Å apart. Its energy is taken from the orbital that it empties, in the distorted cell with that orbital filled, since r²SCAN would spread it out, and moves with the valence-band top from r²SCAN to HSE06.", "At a charge of −1, it has 6 O at 1.98 to 2.08 Å, where U had 6 O at 2.02 to 2.22 Å. At a charge of +1, it has 6 O at 1.86 to 2.09 Å, where U had 6 O at 2.02 to 2.22 Å, and lies 0.3 Å off the site, and two O have formed a bond of 1.55 Å. At a charge of 0 the defect has the localised hole. It is shared by two O, which close from 2.80 to 2.55 Å and hold 59% and 26% of its orbital.", "At a charge of 0 the defect can capture an electron from the conduction-band bottom, which frees 2.90 eV. The atoms then move, by 2.4 amu^½ Å in mass-weighted distance, and give 1.23 eV to phonons, so the emission peaks at 1.66 eV. Of that relaxation, 0.41 eV is the correction for the cell's size, mostly for the ions' polarisation beyond it. The motion and its forces are only those within the cell. By the forces that set off that motion, the phonons' mean energy is 57 meV, and so the Huang–Rhys factor is 22. That makes the band 0.62 eV wide at half its height in the cold, and 0.70 eV at 300 K. The two states' parabolas cross 0.56 eV up, which is the classical barrier to capture without light. Any error in HSE06's gap passes into these energies. Stiff modes rule the phonons' mean energy, so the Huang–Rhys factor is a lower bound. This isn't the light of a transition within Ta's own d or f shells, which wasn't calculated. The electron is taken from its band's edge, though by this method it first traps itself in this crystal, by 0.80 eV, which would lower the zero-phonon line by as much. In our tests in GaN, this method's emission peaks were 0.15 to 0.9 eV too low.", "Where Ta has a partly filled d or f shell, its levels are less sure, since r²SCAN misplaces such a shell. Much of the conduction-band bottom lies on U, whose 5f levels r²SCAN misplaces, so the defect's levels are less sure than usual.", "By this method a hole also traps itself in the perfect crystal, by 0.39 eV, so no more than the rest of its depth binds it to the defect.", "O₂ is taken as no richer than at 1000 K and 1 bar, and all else is at 0 K. With the Fermi level less than 1.51 eV below the conduction-band bottom its energy is below zero, so it would form until it had pushed the Fermi level back.", "The charge 0 is stable by only 0.29 eV, which is within this method's error, so it may not be stable at all. This Ta has no valence electron left to give once the defect's charge is −1, so at +1 the further holes are on the host's atoms. Only the nearest neighbours are listed, so longer bonds may be left out. HSE06 often makes so wide a gap too narrow, by a few tenths of an eV or, in the widest, by over 2 eV, so levels may lie further from one edge or both than is given, and one just inside the true gap may be missed. The edges' error also passes into the formation energies of charged states, and of those with a shallow or localised carrier.", "With two or more holes, this defect may have a lower structure than the search found, since two O atoms can then bond, and not every pair was tried. So the values that this is likeliest to change aren't given, and the others are for the structures that were found.", "The remaining notes are on the crystal's structure and ground state.", "Learned potentials relaxed some other structures of this formula and put them higher, and DFT didn't calculate them, so one may still be lower."]}, "run_times": {"this_property": ["Our DFT code, r²SCAN single point, 5 runs: from 4 s (10 atoms, 96 k-points) to 1.8 min (80 atoms, 1 k-point, charged cell) on 4 vCPUs, summing to 4.1 min.", "Our DFT code, HSE06 single point with band energies (10 atoms, 5×5×5 k-mesh, bands at 5 k-points): 42 s on 16 vCPUs (AMD EPYC).", "Our DFT code, r²SCAN single point with band energies (10 atoms, 7×7×7 k-mesh, bands at 4 k-points): 9 s on 4 vCPUs (AMD EPYC).", "Our DFT code, r²SCAN DFPT Γ-point phonons, permittivity and Born charges with their ground state (10 atoms, 160 k-points, 640-point k-mesh for the field's response in a reduced basis, 1,024-point k-mesh for the sum of the electric susceptibility): 1.9 min on 16 vCPUs (AMD EPYC).", "pydefect, finite-size charge corrections, 16 runs: 2 to 4 s each on 4 vCPUs, summing to 42 s.", "Our DFT code, r²SCAN single point with band energies (10 atoms, 7×7×7 k-mesh, bands at 18 k-points): 26 s on 4 vCPUs (Intel Xeon).", "Its runs, timed or not, include those on the perfect crystal, and any on an element, but not those behind its hull of competing phases."]}}